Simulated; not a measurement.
{"formula": "Li3VO4·8H2O", "space_group": "P1", "property": "second-order optical susceptibility", "method": {"name": "r²SCAN perturbation theory to third order, for the electrons at low frequency with the ions held, on the structure from r²SCAN+rVV10", "program": "The DFT code, with our own scripts for the figures over directions", "known_error": "In our tests on 17 crystals with gaps over 1.5 eV in r²SCAN, a main entry was typically 15% from the one measured with infrared light and at worst 3 times it, in NaNO₂, and small entries were far rougher."}, "notes": ["The response has local fields but no excitons, and keeps r²SCAN's own gap, which is about 4.5 eV on its k-mesh, though a mesh can miss the band edges.", "d is half of χ⁽²⁾, in Voigt's notation with x along a and y in the plane of a and b. Symmetry, and Kleinman's at low frequency, gives the entries that aren't listed, and all change sign in the inverted crystal.", "A powder's d is Kurtz and Perry's root mean square over orientations, which ignores phase matching. The largest d is a size, without its sign.", "Miller's ratio is the powder's d over the cube of the mean linear susceptibility.", "The groups that contain hydrogen are held in one orientation here. In a real crystal such groups often turn or are disordered, which can average their share of the effect away.", "The remaining notes are on the crystal's structure and ground state.", "In a chromate or an alkali metal's vanadate, the gap in r²SCAN+rVV10 can be too wide, as four were by 15 to 23% in our tests."], "values": {"powder_d_pm_per_V": 0.99, "largest_d_with_pump_and_harmonic_polarised_alike_pm_per_V": 1.55, "light_polarised_for_that_d": "at θ = 34° from z and φ = −64° from x", "d_pm_per_V": {"d23": 0.97, "d22": -0.97, "d11": 0.93, "d12": -0.7, "d13": -0.59, "d31": 0.43, "d33": -0.29, "d16": 0.23, "d32": -0.23, "d14": -0.03}, "refractive_indices_for_light_polarised": {"at θ = 5° from z and φ = −57° from x": 1.532, "at θ = 86° from z and φ = 164° from x": 1.541, "at θ = 87° from z and φ = 74° from x": 1.55}, "miller_ratio_pm_per_V": 0.38}, "structure": {"cell": {"a": 5.859, "b": 6.448, "c": 7.229, "alpha": 88.92, "beta": 89.54, "gamma": 88.95}, "sites": [["Li", "1a", 0, 0, 0], ["Li", "1a", 0.0929, 0.6165, 0.4833], ["Li", "1a", 0.5005, 0.1096, 0.7679], ["V", "1a", 0.5861, 0.4913, 0.2692], ["O", "1a", 0.0109, 0.4978, 0.7251], ["O", "1a", 0.0135, 0.911, 0.4967], ["O", "1a", 0.0862, 0.1641, 0.2063], ["O", "1a", 0.0871, 0.7135, 0.0332], ["O", "1a", 0.166, 0.1067, 0.7874], ["O", "1a", 0.4223, 0.5956, 0.4433], ["O", "1a", 0.523, 0.6169, 0.0643], ["O", "1a", 0.523, 0.2338, 0.25], ["O", "1a", 0.5633, 0.9733, 0.5354], ["O", "1a", 0.5668, 0.4042, 0.7547], ["O", "1a", 0.6655, -0.0041, 0.9816], ["O", "1a", 0.8719, 0.5117, 0.3106], ["H", "1a", 0.0373, 0.5794, 0.8374], ["H", "1a", 0.0469, 0.9996, 0.3866], ["H", "1a", 0.1147, 0.0334, 0.6757], ["H", "1a", 0.1188, 0.2533, 0.7661], ["H", "1a", 0.2513, 0.1968, 0.2172], ["H", "1a", 0.2521, 0.6789, 0.0523], ["H", "1a", 0.4992, 0.482, 0.6482], ["H", "1a", 0.4997, 0.8379, 0.5005], ["H", "1a", 0.538, 0.486, 0.8683], ["H", "1a", 0.541, 0.0693, 0.4269], ["H", "1a", 0.6115, 0.0846, 0.086], ["H", "1a", 0.6153, 0.8529, 0.0143], ["H", "1a", 0.8461, 0.9268, 0.5139], ["H", "1a", 0.8467, 0.4645, 0.73], ["H", "1a", 1.0018, 0.2916, 0.2442], ["H", "1a", 1.0032, 0.6399, 0.1337]], "relaxed_in": "r²SCAN+rVV10", "starting_structure": "a calculated one from the Materials Project"}, "ground_state": {"method": "r²SCAN+rVV10", "program": "dft", "energy_above_hull_meV_per_atom": 0, "magnetic_order": "none"}, "run_times": {"this_property": ["r²SCAN DFPT Raman tensors and χ⁽²⁾ with their ground state (32 atoms, 3×3×3 k-mesh, further k-points of its own for the field's response): 72 s on 16 vCPUs (AMD EPYC)."]}}